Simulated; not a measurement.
{"formula": "Hf8Bi", "space_group": "I4/mmm", "property": "relaxed structure and formation energy", "method": {"name": "r²SCAN", "program": "our DFT code", "known_error": "On alloys and other crystals with few anions or none in our tests, it missed measured formation enthalpies by 0.05 eV per atom and volumes by 1.5% on average. Its competing phases and elements may have used any of our builds. Put on one zero, their energies agreed within 0.13 meV per atom in nine of ten, but about one magnetic run in fifty ended in another state."}, "notes": ["A learned potential took the relaxation's first steps, and DFT finished it. No distortion of lower symmetry was looked for, except any that an order of spins or orbitals brings, so the crystal may be unstable against one.", "The values with spin–orbit coupling rest on a further run, with no atom moved. All the others leave it out. In our tests on six compounds, our DFT code and VASP differed by 0.01 eV per atom on average in the coupling's effect on the formation energy.", "The hull is built from a list of measured and predicted phases of these elements, in the same method. Most of those were relaxed by a learned potential and then loosely by DFT, which in a few left the potential's cell as it was.", "In our tests the cohesive energies of 22 transition metals missed by 0.4 eV per atom on average, and a compound carries its elements' errors in proportion.", "Without spin–orbit coupling, which lowers free atoms of Tl, Pb, Bi and Po, the cohesive energy is too high.", "The states at the Fermi level are averaged over about 0.1 eV.", "A label such as Hf1 counts that element's sites, in the structure's order.", "The formation energy is relative to hcp Hf and rhombohedral Bi.", "Our list of phases has no other structure of this formula, so none was compared."], "structure": {"cell": {"a": 9.806, "c": 4.231}, "sites": [["Hf", "8h", 0.3269, 0.3269, 0], ["Hf", "8i", 0.3389, 0, 0], ["Bi", "2a", 0, 0, 0]], "relaxed_in": "r²SCAN", "before_relaxation": {"source": "a calculated one from the Alexandria database", "space_group": "I4/mmm", "cell": {"a": 9.824, "c": 4.24}, "sites": [["Hf", "8h", 0.3269, 0.3269, 0], ["Hf", "8i", 0.3389, 0, 0], ["Bi", "2a", 0, 0, 0]]}}, "values": {"formation_energy_eV_per_atom": -0.049, "energy_above_hull_meV_per_atom": 22, "cohesive_energy_eV_per_atom": 5.96, "band_gap_eV": 0.0, "states_at_fermi_level_per_eV_per_atom": 0.8, "unenhanced_sommerfeld_coefficient_mJ_per_K2_per_mol_of_atoms": 1.88, "density_g_per_cm3": 13.36, "volume_Å3_per_atom": 22.6, "magnetic_order": "none", "formation_energy_with_spin_orbit_eV_per_atom": -0.037, "band_gap_with_spin_orbit_eV": 0.0, "states_at_fermi_level_with_spin_orbit_per_eV_per_atom": 0.81, "dimensions_of_bonding": 3, "is_polar": false, "nearest_neighbours_Å": {"Hf–Hf": 3.0, "Hf–Bi": 3.2}, "neighbours": {"Hf1": "10 Hf at 3.00 to 3.39 Å and 2 Bi at 3.20 Å [cuboctahedron]", "Hf2": "11 Hf (4 at 3.08, 5 at 3.16 and 2 at 3.21 Å) and 1 Bi at 3.32 Å [cuboctahedron]", "Bi": "12 Hf (8 at 3.20 and 4 at 3.32 Å) [cuboctahedron]"}, "lowest_mixture_of_other_formulas": [{"formula": "Hf", "share_of_atoms": 0.667}, {"formula": "Hf2Bi", "space_group": "C2/m", "share_of_atoms": 0.333, "formation_energy_eV_per_atom": -0.212, "structure_is_from": "the Materials Project"}], "energy_above_that_mixture_meV_per_atom": 22}, "notes_on_the_results": {"notes": ["The relaxed crystal is itself among the listed phases, one from Alexandria.", "No lower state came from starting with parallel spins."]}, "run_times": {"relaxation_and_ground_state": ["The learned potential PET-MAD, first guess at the structure, which DFT may not use (9 atoms): 12 s on 4 vCPUs (AMD EPYC).", "Our DFT code, r²SCAN single point, 5 runs (9 atoms): from 10 s (160 k-points, light settings) to 48 s (160 k-points, spin-polarised, light settings) on 4 vCPUs, summing to 1.9 min.", "Our DFT code, r²SCAN relaxation (9 atoms, 180 k-points, 5 steps): 24 s on 4 vCPUs (AMD EPYC).", "Our DFT code, r²SCAN single point with band energies (9 atoms, 320 k-points, bands at 129 k-points): 11 s on 16 vCPUs (AMD EPYC).", "Our DFT code, r²SCAN single point with density of states (9 atoms, 81 k-points, 648-point k-mesh for the density of states): 18 s on 4 vCPUs (AMD EPYC).", "Our DFT code, r²SCAN+SOC single point with density of states (9 atoms, 81 k-points, 648-point k-mesh for the density of states): 27 s on 16 vCPUs (AMD EPYC).", "Together these used 21 vCPU-minutes."]}}